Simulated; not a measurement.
{"formula": "Rb2Ag2F7", "space_group": "P-1", "property": "magnetic ground state among collinear orders", "method": {"name": "r²SCAN", "program": "dft", "known_error": "On insulators without a U in our tests, it told rightly whether a magnet has a net moment or is an antiferromagnet in 124 of 135, missed measured ordered moments by 0.4 μB on average, and gave an order to 9 of 22 that really have none. Its competing phases and elements may have used any of our builds. Put on one zero, their energies agreed within 0.13 meV per atom in nine of ten, but about one magnetic run in fifty ended in another state."}, "notes": ["The moments are spins alone, and a site's is that within a sphere whose radius is about 0.4 of its atom's shortest bond.", "A label such as F2 counts that element's sites, in the structure's order."], "caution": "Some of these results are doubtful; see the notes after them.", "structure": {"cell": {"a": 5.705, "b": 5.456, "c": 7.585, "alpha": 87.67, "beta": 72.77, "gamma": 88.51}, "sites": [["Rb", "2i", 0.4032, 0.3053, 0.311], ["Ag", "2i", 0.073, 0.2977, 0.8255], ["F", "1a", 0, 0, 0], ["F", "2i", 0.1252, 0.5803, 0.6448], ["F", "2i", 0.2478, 0.5627, 0.0343], ["F", "2i", 0.3981, 0.1692, 0.6853]], "relaxed_in": "r²SCAN", "starting_structure": "a calculated one from the Alexandria database"}, "values": {"magnetic_order": "antiferromagnetic", "kind_of_order_is_decided_in_this_method": false, "net_moment_μB_per_formula_unit": 0.0, "site_moments_μB": {"Ag": [0.25, -0.25], "F2": [0.1, -0.1], "F3": [0.06, -0.06], "F4": [0.06, -0.06]}, "list_of_orders": [{"order": "the ground state's order (spins opposed in none of the Ag–Ag pairs at 3.41 Å, none at 5.60 Å and all at 5.70 Å)", "energy_meV_per_magnetic_atom": -0.5}, {"order": "spins opposed in all of the Ag–Ag pairs at 3.41 Å, all at 5.60 Å and none at 5.70 Å", "energy_meV_per_magnetic_atom": -0.5}, {"order": "spins opposed in all of the Ag–Ag pairs at 3.41 Å, none at 5.60 Å and all at 5.70 Å", "energy_meV_per_magnetic_atom": -0.3}, {"order": "spins opposed in none of the Ag–Ag pairs at 3.41 Å, all at 5.60 Å and none at 5.70 Å", "energy_meV_per_magnetic_atom": -0.3}, {"order": "parallel spins", "energy_meV_per_magnetic_atom": 0}]}, "ground_state": {"method": "r²SCAN", "program": "dft", "energy_above_hull_meV_per_atom": 78}, "notes_on_the_results": {"notes": ["By their coarse meshes of k-points, the list's energies can be several meV off.", "The magnetic order is undecided, since the lowest states are too close to rank with confidence. One of them has a net moment of 1.0 μB per formula unit, and the values are for another. Spins are parallel out to 5.60 Å, and opposed in all of the Ag–Ag pairs at 5.70 Å and in all at 6.20 Å. The spins form (102) layers 1.6 to 2.0 Å apart, two up and two down. The pairs that F bridges at over 140° are Ag–F–Ag at 4.05 Å (180°), all parallel.", "This is the lowest state found from 17 collinear starts. The list's distances and energies, per Ag, are from rougher runs with fewer k-points, on the structure relaxed from parallel spins. With the full k-points, and relaxed only where that promised a gain, this state lies 0.5 meV per Ag below parallel spins. Relaxing this order promised next to no gain, so its structure is the one to which the parallel start relaxed. The gap depends on the order: in r²SCAN and on the same k-points, another state, with a net moment of 1.0 μB per formula unit, has a gap that is 0.11 eV narrower. The list leaves out further states, from −0.2 up.", "Where a spin is spread over several atoms, as here, the gap in r²SCAN was typically about half of HSE06's in our tests."]}}